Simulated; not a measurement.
{"formula": "Rb2PtNpO6", "space_group": "I4/mmm", "property": "electric field gradients and quadrupole couplings", "method": {"name": "r²SCAN", "program": "dft", "known_error": "In our tests on 74 crystals, none a known magnet or with a U, 83 quadrupole couplings lay typically 10% from the measured ones, but small ones can be far off, and in four salts with nearly degenerate d orbitals Fe's Mössbauer splittings were mostly 1.6 to 3 times too large."}, "notes": ["The gradients are for atoms at rest. Vzz is the tensor's principal value of largest size. A coupling is the size of eQVzz/h, for the isotope's tabulated quadrupole moment Q (Stone, IAEA, INDC(NDS)-0833, 2021). A site's number counts its element's sites in the structure's order.", "Spin–orbit coupling is left out, which can move the gradients at and beside Pt and Np. In our tests it moved some heavy elements' by next to nothing, and Bi's in Bi₂Se₃ by over half.", "The remaining notes are on the crystal's structure and ground state.", "A partly filled 5f shell has several states in r²SCAN, and a calculation can end in one that is up to 0.1 eV per atom above the lowest, with another gap and another ranking of the magnetic orders.", "The ground state's moments on neptunium are the spins alone, without the orbital moments that spin–orbit coupling brings. The real moments on neptunium, and their order, may be quite different, or they may vanish.", "r²SCAN puts the filled 5f levels of neptunium too high and the empty ones too low, which can close a gap, and then makes its magnetic order unreliable.", "Without a U, r²SCAN can turn an insulating oxide or halide with moments into a metal.", "The magnetic orders were compared without spin–orbit coupling, which is strong on Pt, and can change which is lowest.", "r²SCAN can give a metal moments that are too large, or that the real one lacks, and can choose the wrong order."], "caution": "Some of these results are doubtful; see the notes after them.", "structure": {"cell": {"a": 5.739, "c": 10.24}, "sites": [["Rb", "4d", 0, 0.5, 0.25], ["Pt", "2a", 0, 0, 0], ["Np", "2b", 0, 0, 0.5], ["O", "4e", 0, 0, 0.3199], ["O", "8h", 0.2372, 0.2372, 0]], "relaxed_in": "r²SCAN", "starting_structure": "a calculated one from the Alexandria database"}, "values": {"sites": {"Rb": {"Vzz_1e21_V_per_m2": -0.41, "asymmetry": 0.98, "isotope": "87Rb", "quadrupole_coupling_size_MHz": 1.33, "highest_NQR_line_MHz": 0.767}, "Pt": {"Vzz_1e21_V_per_m2": null}, "Np": {"Vzz_1e21_V_per_m2": null}, "O1": {"Vzz_1e21_V_per_m2": 3.45, "asymmetry": 0.36, "isotope": "17O", "quadrupole_coupling_size_MHz": 2.14, "highest_NQR_line_MHz": 0.626}, "O2": {"Vzz_1e21_V_per_m2": 7.88, "asymmetry": 0.17, "isotope": "17O", "quadrupole_coupling_size_MHz": 4.88, "highest_NQR_line_MHz": 1.45}}}, "ground_state": {"method": "r²SCAN", "program": "dft", "energy_above_hull_meV_per_atom": 91, "magnetic_order": "ferrimagnetic"}, "notes_on_the_results": {"notes": ["In 10²¹ V/m², Vzz comes out as +24.2 (asymmetry 0.27) at Pt. That isn't given as a value, since it's what is left of large parts that cancel, on which our codes have disagreed.", "In 10²¹ V/m², Vzz comes out as +106 (asymmetry 0.08) at Np. That isn't given as a value, since the f shell may be partly filled, and this calculation can't be relied on for which of its orbitals are filled.", "At O1 and O2, a coarser mesh of k-points may change the gradient by up to a quarter, or by 0.04 × 10²¹ V/m² where it is small.", "The gradients are those of the magnetic state, whose order, uneven filling of the orbitals or slight distortion can give a site a gradient or an asymmetry that the structure's symmetry forbids. Where it makes a site's atoms differ, the largest is given. Vzz runs from −6.55 to +7.88 at O2. An NQR line leaves out the hyperfine field of that order, which would split it.", "Where the asymmetry is near 1, Vzz's sign and axis say little.", "The remaining notes are on the crystal's structure and ground state.", "A distortion to a lower symmetry strains the crystal by up to 0.3% and shifts atoms by up to 0.03 Å, which is averaged out in the structure that is given.", "Spin–orbit coupling takes the ground state's density of states at the Fermi level from 0.23 to 0.29 per eV per atom."]}, "run_times": {"this_property": ["r²SCAN single point with electric field gradients, 2 runs (10 atoms, spin-polarised): 62 s (1,152 k-points) and 2.2 min (2,304 k-points) on 16 vCPUs (Intel Xeon)."]}}